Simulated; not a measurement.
{"formula": "C17H12F12N12", "space_group": "I-4", "property": "orbital make-up of the electronic states", "method": {"name": "r²SCAN+rVV10, with Löwdin's projections of the states", "program": "our DFT code", "known_error": "In our tests on 61 crystals, our DFT code and VASP agreed within 0.05 eV on a centre and 1 point on a share nine times in ten, but another choice of orbitals often changes a share by 10 to 60% of itself, and typically moves a centre by 0.1 eV, or by 0.3 for an early metal's d and 0.7 for a metal's p."}, "notes": ["Our DFT code projects the states on free atoms' orbitals, made orthogonal by Löwdin's method, and our own script averages over energy, so counts and shares are approximate.", "A shell's centre is the mean energy of the middle 80% of its filled states, over all its element's atoms, and its marks are the means around their 10% and 90% points. Its count includes its share of the bonds, so a formally empty shell has one too.", "What a shell has below the lowest energy that is counted, as in the 2s bands of N, O and F, is left out, so its count can be short.", "Energies are from the valence-band top, and states are counted down to −12 eV. A shell may have gaps between its marks, so its centre is a mean and needn't be a level. Weight in a distant band can pull a mark far out, and the centre too.", "The shares of the highest filled and the lowest empty state are means over any states that are degenerate with them. Those within 0.3 eV can differ, since a flatter band nearby can outweigh that state.", "The rest of the states lies in shells that aren't named, such as most elements' outer s, or in no orbital, as between the atoms.", "The remaining notes are on the crystal's structure and ground state.", "In a crystal of molecules, the gap in r²SCAN+rVV10 was typically 35 to 45% narrower than by G₀W₀ in our tests."], "structure": {"cell": {"a": 11.66, "c": 7.951}, "sites": [["C", "2a", 0, 0, 0], ["C", "8g", 0.0293, 0.3036, 0.4546], ["C", "8g", 0.0665, 0.9198, 0.8809], ["C", "8g", 0.0993, 0.7102, 0.9285], ["C", "8g", 0.154, 0.3223, 0.473], ["H", "8g", 0.0091, 0.8859, 0.7852], ["H", "8g", 0.032, 0.1342, 0.1821], ["H", "8g", 0.0341, 0.682, 0.8425], ["N", "8g", 0.1186, 0.8214, 0.9621], ["N", "8g", 0.1664, 0.2045, 0.9249], ["N", "8g", 0.2315, 0.2602, 0.3849], ["F", "8g", -0.007, 0.3199, 0.2954], ["F", "8g", -0.0021, 0.1957, 0.4963], ["F", "8g", 0.03, 0.6239, 0.5534]], "relaxed_in": "r²SCAN+rVV10", "starting_structure": "a measured one from the Crystallography Open Database"}, "values": {"filled_shells": {"C 2p": {"electrons_per_atom": 2.4, "centre_eV": -5.14, "lower_mark_eV": -9.3, "upper_mark_eV": -0.4}, "H 1s": {"electrons_per_atom": 0.7, "centre_eV": -5.29, "lower_mark_eV": -8.7, "upper_mark_eV": -2.4}, "N 2p": {"electrons_per_atom": 3.1, "centre_eV": -3.49, "lower_mark_eV": -9.3, "upper_mark_eV": -0.2}, "F 2p": {"electrons_per_atom": 5.2, "centre_eV": -5.1, "lower_mark_eV": -8.8, "upper_mark_eV": -3.3}}, "shares_within_0.3_eV_of_the_valence_band_top_percent": {"N 2p": 46, "C 2p": 41, "F 2p": 3, "H 1s": 1, "the rest": 10}, "shares_within_0.3_eV_of_the_conduction_band_bottom_percent": {"N 2p": 76, "C 2p": 16, "H 1s": 2, "the rest": 5}, "shares_of_the_highest_filled_state_percent": {"C 2p": 46, "N 2p": 43, "F 2p": 3, "the rest": 9}, "shares_of_the_lowest_empty_state_percent": {"N 2p": 70, "C 2p": 20, "H 1s": 5, "the rest": 5}}, "ground_state": {"method": "r²SCAN+rVV10", "program": "our DFT code", "energy_above_hull_meV_per_atom": 316, "magnetic_order": "none"}, "notes_on_the_results": {"notes": ["The remaining notes are on the crystal's structure and ground state.", "Its volume ends 7% smaller than in the measured structure from which it began. The calculation leaves out thermal and zero-point expansion."]}, "run_times": {"this_property": ["Our DFT code, r²SCAN+rVV10 single point with density of states (53 atoms, 4×4×4 k-mesh, 9×9×9 k-mesh for the density of states): 2.0 min on 16 vCPUs (AMD EPYC)."]}}